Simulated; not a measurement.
{"formula": "Bi3SbTe2", "space_group": "C2/c", "property": "band gap", "method": {"name": "HSE06, without phonons or spin–orbit coupling", "program": "dft", "known_error": "In our tests HSE06 closed several narrow gaps, of up to 0.3 eV, and an optical one of 0.75 eV. A zero can also be false where the real crystal has a lower symmetry."}, "notes": ["The calculation keeps the crystal's symmetry, so it could miss a gap that needs orbitals or charges to order, or atoms to pair."], "values": {"band_gap_eV": 0.0, "band_gap_with_spin_orbit_eV": null}, "structure": {"cell": {"a": 7.923, "b": 12.921, "c": 8.004, "beta": 107.28}, "sites": [["Bi", "4c", 0.25, 0.25, 0], ["Bi", "8f", 0.2367, 0.0788, 0.4951], ["Sb", "4e", 0, 0.916, 0.25], ["Te", "4e", 0, 0.2476, 0.25], ["Te", "4e", 0, 0.5838, 0.25]], "relaxed_in": "r²SCAN+rVV10", "starting_structure": "a calculated one from the Alexandria database"}, "ground_state": {"method": "r²SCAN+rVV10", "program": "dft", "energy_above_hull_meV_per_atom": 105, "band_gap_eV": 0.0, "band_gap_with_spin_orbit_eV": 0.0, "magnetic_order": "none"}, "notes_on_the_results": {"notes": ["HSE06 with spin–orbit coupling wasn't run, since so plain a metal would have no gap with it either."]}, "run_times": {"this_property": ["HSE06 single point with band energies (12 atoms, 45 k-points, bands at 13 k-points): 11 min on 16 vCPUs (Intel Xeon)."]}}